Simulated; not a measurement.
{"series": "A metal's adatom takes a ligand from the terrace and desorbs (the metal and its face: Ru on Ru(0001); the atoms of that element that it already has: 0; its other ligands, which are O atoms: 3; the atoms of that element on the cell's terrace: 4)", "what_changes": "the element that it takes", "about": "These values are gathered from the members' own records, and the series may have further members that aren't given here. A pair of members is compared in the methods that have both. The methods disagree on it if two put it in opposite orders, each by more than any stated margin, and it's otherwise too close to tell if one is within that margin. Signs are counted likewise. A percentage is null where the mean size is within the margin. Agreement between methods doesn't show that they're right.", "quantities": [{"quantity": "the reaction energy of the ligand's uptake, to the lowest adsorbed product found, in eV", "methods_and_checks": ["Plane-wave PAW DFT on slabs in the DFT code, with no zero-point terms. A learned potential proposed the structures, r²SCAN+rVV10 converged them, and any other method is a single point on those. This sort of step hasn't been checked against measurements. In a related check of 14 measured bonds of H, O, Cl and I atoms to metals, r²SCAN+rVV10 overbound by a mean 12% (28% in the four with a halogen), where RPBE erred by 5%. RPBE has no dispersion term, so can put a state that dispersion binds, as it does a large adsorbed molecule, far too high. The methods' agreement is therefore also counted without it."], "members": [{"member": "F", "note": "Its own record lists a doubt. One of its adsorbed product's ligands still sits in a hollow of the terrace.", "r²SCAN+rVV10": 0.41, "rev-vdW-DF2": 0.32, "RPBE": 0.49}, {"member": "Cl", "note": "Its own record lists a doubt.", "r²SCAN+rVV10": 0.65, "rev-vdW-DF2": 0.62, "RPBE": 0.84}], "agreement": {"margin": 0.03, "all methods but RPBE": {"on_each_member's_sign": {"agree": 2, "disagree": 0}, "on_each_pair's_order": {"agree": 1, "disagree": 0}}, "all methods": {"on_each_member's_sign": {"agree": 2, "disagree": 0}, "on_each_pair's_order": {"agree": 1, "disagree": 0}}, "rev-vdW-DF2 against r²SCAN+rVV10": {"on_each_member's_sign": {"agree": 2, "disagree": 0}, "on_each_pair's_order": {"agree": 1, "disagree": 0}, "mean_difference": -0.06, "mean_absolute_difference_as_percent_of_the_mean_size": 11.3, "mean_absolute_difference_in_changes_between_members_as_percent_of_their_mean_size": 25.0}, "RPBE against r²SCAN+rVV10": {"on_each_member's_sign": {"agree": 2, "disagree": 0}, "on_each_pair's_order": {"agree": 1, "disagree": 0}, "mean_difference": 0.135, "mean_absolute_difference_as_percent_of_the_mean_size": 25.5, "mean_absolute_difference_in_changes_between_members_as_percent_of_their_mean_size": 45.8}}}, {"quantity": "the desorption energy of the lowest adsorbed product found, in eV", "methods_and_checks": ["Plane-wave PAW DFT on slabs in the DFT code, with no zero-point terms. A learned potential proposed the structures, r²SCAN+rVV10 converged them, and any other method is a single point on those. This sort of step hasn't been checked against measurements. In a related check of 14 measured bonds of H, O, Cl and I atoms to metals, r²SCAN+rVV10 overbound by a mean 12% (28% in the four with a halogen), where RPBE erred by 5%. RPBE has no dispersion term, so can put a state that dispersion binds, as it does a large adsorbed molecule, far too high. The methods' agreement is therefore also counted without it."], "members": [{"member": "F", "note": "Its own record lists a doubt. One of its adsorbed product's ligands still sits in a hollow of the terrace.", "r²SCAN+rVV10": 5.63, "rev-vdW-DF2": 5.04, "RPBE": 3.18}, {"member": "Cl", "note": "Its own record lists a doubt.", "r²SCAN+rVV10": 5.95, "rev-vdW-DF2": 5.3, "RPBE": 3.11}], "agreement": {"margin": 0.03, "all methods but RPBE": {"on_each_member's_sign": {"agree": 2, "disagree": 0}, "on_each_pair's_order": {"agree": 1, "disagree": 0}}, "all methods": {"on_each_member's_sign": {"agree": 2, "disagree": 0}, "on_each_pair's_order": {"agree": 0, "disagree": 1}}, "rev-vdW-DF2 against r²SCAN+rVV10": {"on_each_member's_sign": {"agree": 2, "disagree": 0}, "on_each_pair's_order": {"agree": 1, "disagree": 0}, "mean_difference": -0.62, "mean_absolute_difference_as_percent_of_the_mean_size": 10.7, "mean_absolute_difference_in_changes_between_members_as_percent_of_their_mean_size": 18.8}, "RPBE against r²SCAN+rVV10": {"on_each_member's_sign": {"agree": 2, "disagree": 0}, "on_each_pair's_order": {"agree": 0, "disagree": 1}, "mean_difference": -2.65, "mean_absolute_difference_as_percent_of_the_mean_size": 45.7, "mean_absolute_difference_in_changes_between_members_as_percent_of_their_mean_size": 121.9}}}, {"quantity": "the reaction energy, to the product in the gas, in eV", "methods_and_checks": ["Plane-wave PAW DFT on slabs in the DFT code, with no zero-point terms. A learned potential proposed the structures, r²SCAN+rVV10 converged them, and any other method is a single point on those. This sort of step hasn't been checked against measurements. In a related check of 14 measured bonds of H, O, Cl and I atoms to metals, r²SCAN+rVV10 overbound by a mean 12% (28% in the four with a halogen), where RPBE erred by 5%. RPBE has no dispersion term, so can put a state that dispersion binds, as it does a large adsorbed molecule, far too high. The methods' agreement is therefore also counted without it."], "members": [{"member": "F", "note": "Its own record lists a doubt. One of its adsorbed product's ligands still sits in a hollow of the terrace.", "r²SCAN+rVV10": 6.04, "rev-vdW-DF2": 5.36, "RPBE": 3.67}, {"member": "Cl", "note": "Its own record lists a doubt.", "r²SCAN+rVV10": 6.61, "rev-vdW-DF2": 5.92, "RPBE": 3.95}], "agreement": {"margin": 0.03, "all methods but RPBE": {"on_each_member's_sign": {"agree": 2, "disagree": 0}, "on_each_pair's_order": {"agree": 1, "disagree": 0}}, "all methods": {"on_each_member's_sign": {"agree": 2, "disagree": 0}, "on_each_pair's_order": {"agree": 1, "disagree": 0}}, "rev-vdW-DF2 against r²SCAN+rVV10": {"on_each_member's_sign": {"agree": 2, "disagree": 0}, "on_each_pair's_order": {"agree": 1, "disagree": 0}, "mean_difference": -0.685, "mean_absolute_difference_as_percent_of_the_mean_size": 10.8, "mean_absolute_difference_in_changes_between_members_as_percent_of_their_mean_size": 1.8}, "RPBE against r²SCAN+rVV10": {"on_each_member's_sign": {"agree": 2, "disagree": 0}, "on_each_pair's_order": {"agree": 1, "disagree": 0}, "mean_difference": -2.52, "mean_absolute_difference_as_percent_of_the_mean_size": 39.8, "mean_absolute_difference_in_changes_between_members_as_percent_of_their_mean_size": 50.9}}}]}